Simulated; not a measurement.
{"formula": "BP", "space_group": "F-43m", "property": "Seebeck coefficient against doping and temperature", "of": {"carriers": "electrons"}, "method": {"name": "Boltzmann equation at a constant relaxation time, on r²SCAN's bands with spin–orbit coupling", "program": "The DFT code and BoltzTraP2 26.3.1", "known_error": "In our only tests with gaps over 1 eV in r²SCAN, on three oxides and TiCoSb, whose gaps reach 2.2 eV, it fell short of all 14 measured coefficients, typically by a third."}, "notes": ["BoltzTraP2 interpolated the bands from 272 k-points that symmetry leaves distinct, and misses further points near the edges by about 2 meV.", "Each mass is that of one parabolic band with as many electrons and the same conductivity or Seebeck coefficient.", "While one sign of carrier conducts, the coefficient depends on how the relaxation time changes with energy, and not on its length. The second set of values has scattering in proportion to the density of states, which in doped crystals missed measurements by more, nearly always falling short, and sometimes had the wrong sign.", "The highest power factor is sought among the dopings of 10¹⁷ to 10²¹ per cm³ that give the coefficient the carriers' own sign, and leave the Fermi level within 0.5 eV of the gap.", "Doping only moves the Fermi level in the static crystal's bands, which is crude at 10²¹ per cm³. Phonon drag and polarons are left out, and whether the crystal can be so doped or so heated isn't calculated.", "The remaining notes are on the crystal's structure and ground state.", "The gap in r²SCAN is typically 20 to 30% too narrow, by our tests."], "caution": "Some of these results are doubtful; see the notes after them.", "structure": {"cell": {"a": 4.537}, "sites": [["B", "4a", 0, 0, 0], ["P", "4c", 0.25, 0.25, 0.25]], "relaxed_in": "r²SCAN", "starting_structure": "a measured one from the Crystallography Open Database"}, "values": {"net_doping_per_cm3": [1e+18, 1e+19, 1e+20, 1e+21], "seebeck_coefficient_microvolt_per_K": {"300 K": [-532, -336, -154, -39], "600 K": [-621, -423, -231, -78], "900 K": [-673, -476, -281, -114]}, "seebeck_coefficient_with_scattering_by_density_of_states_microvolt_per_K": {"300 K": [-478, -283, -113, -21], "600 K": [-572, -375, -187, -47], "900 K": [-624, -427, -234, -74]}, "conductivity_over_relaxation_time_1e18_per_ohm_m_s": {"300 K": [0.087, 0.87, 8.5, 70], "600 K": [0.081, 0.81, 8.0, 70], "900 K": [0.077, 0.77, 7.6, 69]}, "undoped_seebeck_coefficient_microvolt_per_K": {"900 K": -38}, "undoped_seebeck_coefficient_with_scattering_by_density_of_states_microvolt_per_K": {"900 K": 88}, "undoped_conductivity_over_relaxation_time_1e18_per_ohm_m_s": {"900 K": 0.0033}, "undoped_carriers_of_each_sign_per_cm3": {"900 K": 2.2e+16}, "fermi_level_above_the_conduction_band_bottom_eV": {"300 K": [-0.1, -0.03, 0.04, 0.25], "600 K": [-0.25, -0.13, 0.0, 0.24], "900 K": [-0.42, -0.24, -0.05, 0.22]}, "conductivity_mass_in_electron_masses": {"300 K": [0.32, 0.32, 0.33, 0.4], "600 K": [0.35, 0.35, 0.35, 0.4], "900 K": [0.37, 0.37, 0.37, 0.41]}, "seebeck_mass_in_electron_masses": {"300 K": [1.3, 1.4, 1.4, 1.3], "600 K": [1.3, 1.3, 1.3, 1.4], "900 K": [1.3, 1.3, 1.4, 1.4]}, "highest_power_factor_over_relaxation_time_1e10_W_per_m_K2_s": {"300 K": 20, "600 K": 50, "900 K": 89}, "doping_at_that_power_factor_per_cm3": {"300 K": 1e+20, "600 K": 3e+20, "900 K": 7e+20}, "seebeck_coefficient_at_that_power_factor_microvolt_per_K": {"300 K": -138, "600 K": -149, "900 K": -134}, "gap_of_these_bands_eV": 1.4}, "ground_state": {"method": "r²SCAN", "program": "dft", "energy_above_hull_meV_per_atom": 0, "magnetic_order": "none"}, "notes_on_the_results": {"notes": ["The bands have a gap of 1.40 eV, against a gap of 1.41 eV without spin–orbit coupling.", "Within 0.3 eV of their bottom, the conduction bands have minima at a point near k = (0.83, 0, 0) (6 valleys). Here k is in the reciprocal axes of the conventional cell. Valleys with a barrier of under 15 meV between them count as one.", "The undoped values hang on the gap, and the coefficient above all on the assumption that electrons and holes have the same relaxation time. At 900 K the two sets disagree even in its sign, so the bands alone don't settle it. At 900 K they hold only for a perfect crystal, since a real one's defects can outnumber so few carriers. At 300 and 600 K the gap is too wide for the sums to give them."]}, "run_times": {"this_property": ["r²SCAN+SOC single point with band energies, 4 runs (2 atoms, 7×7×7 k-mesh): from 3 s (bands at 112 k-points) to 4 s (bands at 108 k-points) on 4 vCPUs, summing to 14 s.", "BoltzTraP2, band interpolation and Boltzmann transport (2 atoms, 10 bands, 272 irreducible k-points): 56 s on 4 vCPUs (AMD EPYC).", "BoltzTraP2, band interpolation and search for valleys (2 atoms, 10 bands, 272 irreducible k-points): 62 s on 4 vCPUs (AMD EPYC).", "Together these used 8.8 vCPU-minutes."]}}